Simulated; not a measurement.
{"formula": "Pt3Zn2Al", "space_group": "Cmmm", "property": "Bader charges", "method": {"name": "r²SCAN, with Bader's analysis of the density", "program": "our DFT code", "known_error": "In our tests on over 100 crystals, our DFT code's and VASP's mean charges of an element differed by 0.01 e in the median, and by about 0.3 e at most, in perchlorates, where our DFT code's match a calculation with all the electrons."}, "notes": ["Sites are numbered by element in the order of the structure's list, and are given only where an element's atoms differ by 0.05 e or more.", "A Bader charge is not an oxidation state: in a salt it's usually smaller, and in an alloy it also counts how the atoms share the space.", "Our own script averages the atoms' charges, and gives any maximum of the density on a bond between two like atoms of a non-metal or metalloid to those atoms.", "Electrons between the atoms, as in an electride, count as an atom's unless the density has a maximum there.", "The values leave out spin–orbit coupling."], "values": {"mean_charges_e": {"Pt": -1.15, "Zn": 0.63, "Al": 2.2}, "charges_of_unlike_sites_e": {"Pt1": -1.04, "Pt2": -1.21}, "mean_basin_volumes_Å3": {"Pt": 19.9, "Zn": 10.4, "Al": 4.7}}, "structure": {"cell": {"a": 4.014, "b": 12.06, "c": 7.04}, "sites": [["Pt", "4k", 0, 0, 0.2505], ["Pt", "8n", 0, 0.3322, 0.2615], ["Zn", "2b", 0.5, 0, 0], ["Zn", "2c", 0.5, 0, 0.5], ["Zn", "4i", 0, 0.1687, 0], ["Al", "4j", 0, 0.1631, 0.5]], "relaxed_in": "r²SCAN", "starting_structure": "a calculated one from the Alexandria database"}, "ground_state": {"method": "r²SCAN", "program": "our DFT code", "energy_above_hull_meV_per_atom": 4, "magnetic_order": "none"}, "run_times": {"this_property": ["Our DFT code, r²SCAN single point with Bader charges (12 atoms, 480 k-points): 48 s on 4 vCPUs (AMD EPYC)."]}}